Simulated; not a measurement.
{"formula": "NaPbF3", "space_group": "R3c", "property": "refractive index and optical absorption", "method": {"name": "r²SCAN with spin–orbit coupling, by independent particles, with the shift that would give HSE06's gap without the coupling, and without excitons, local fields or phonons", "program": "dft", "known_error": "In our tests it missed 15 measured gaps of compounds of Tl, Pb or Bi by 0.4 eV on average, mostly too low, and eight refractive indices were 4% too high."}, "notes": ["Each transition is smeared by 0.1 eV, which limits how well an onset is placed.", "In our tests on five halides of Tl or Pb, HSE06's gap with the coupling was 0.4 to 1.0 eV narrower than the measured one.", "The remaining notes are on the crystal's structure and ground state.", "Without spin–orbit coupling, the gap in r²SCAN of a halide of Tl or Pb is typically about 10% too narrow.", "With spin–orbit coupling a gap in r²SCAN is usually too narrow, so it needn't be nearer the real one than the gap without."], "values": {"refractive_index_at_long_wavelengths": 1.68, "electronic_permittivity": 2.84, "refractive_index_at_589_nm": 1.72, "birefringence_at_long_wavelengths": 0.002, "birefringence_at_589_nm": 0.002, "abbe_number": 30, "onset_of_direct_absorption_at_1_per_μm_eV": 5.48, "onset_above_band_gap_eV": 0.1, "onset_of_direct_absorption_at_10_per_μm_eV": 5.67, "direct_absorption_at_589_nm_per_μm": 0, "efficiency_of_an_ideal_solar_cell_0.5_μm_thick_by_direct_absorption_percent": 0.0}, "structure": {"cell": {"a": 6.106, "c": 14.682}, "sites": [["Na", "6a", 0, 0, 0], ["Pb", "6a", 0, 0, 0.2235], ["F", "18b", 0.0455, 0.2927, 0.1087]], "relaxed_in": "r²SCAN", "starting_structure": "a calculated one, made by putting other elements into a structure from the Materials Project or the Crystallography Open Database and relaxing it with the learned potential PET-OMat"}, "ground_state": {"method": "r²SCAN", "program": "dft", "energy_above_hull_meV_per_atom": 19, "magnetic_order": "none"}, "notes_on_the_results": {"notes": ["Every transition is moved up by 0.82 eV, which without the coupling would make the least direct gap 5.78 eV, as in HSE06. The coupling narrows r²SCAN's least direct gap by 0.35 eV, to 4.61 eV, which the shift makes 5.43 eV. It narrows r²SCAN's band gap by 0.35 eV, and the same change turns the 5.74 eV in HSE06 into 5.38 eV.", "The polarisations' onsets lie close together: their spread, from where one reaches 1 per μm to where all do, is 0.05 eV.", "Up to 12 eV, the mean ε₂, smoothed by 0.1 eV, has peaks of 5.2 at 6.0 eV, 4.5 at 7.9 eV and 3.2 at 9.1 eV.", "Without the coupling, by the same functional and shift, absorption would reach 1 per μm at 5.93 eV, which is 0.19 eV above its band gap of 5.74 eV; the index at 589 nm would be 1.69; the Abbe number would be 35.1; a film's efficiency would be 0.0%."]}, "run_times": {"this_property": ["r²SCAN single point (10 atoms, 4×4×4 k-mesh): 8 s on 4 vCPUs (Intel Xeon).", "HSE06 single point with band energies, 2 runs (10 atoms, 3×3×3 k-mesh): 10 s (bands at 1 k-point) and 14 s (bands at 4 k-points) on 16 vCPUs (Intel Xeon).", "r²SCAN+SOC single point with band energies (10 atoms, 4×4×4 k-mesh, with a search for the band edges over many further k-points): 6 s on 16 vCPUs (AMD EPYC).", "r²SCAN+SOC single point with independent-particle optics (10 atoms, 5×5×5 k-mesh, 20×20×20 k-mesh for the optics, 156 bands): 11 min on 16 vCPUs (Intel Xeon).", "r²SCAN single point with independent-particle optics (10 atoms, 5×5×5 k-mesh, 20×20×20 k-mesh for the optics, 78 bands): 77 s on 16 vCPUs (Intel Xeon).", "r²SCAN single point with independent-particle optics (10 atoms, 5×5×5 k-mesh, 78 bands, k·p interpolation between the k-points): 44 s on 4 vCPUs (Intel Xeon).", "Together these used 3.6 vCPU-hours."]}}